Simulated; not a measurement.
{"formula": "Cs5H3I2", "space_group": "C2/m", "property": "relaxed structure and formation energy", "method": {"name": "r²SCAN+rVV10", "program": "dft"}, "notes": ["A learned potential took the relaxation's first steps, and DFT finished it. No distortion of lower symmetry was looked for, except any that an order of spins or orbitals brings, so the crystal may be unstable against one.", "The values with spin–orbit coupling rest on a further run, with no atom moved. All the others leave it out.", "The hull is built from a list of measured and predicted phases of these elements, in the same method. Most of those were relaxed by a learned potential and then loosely by DFT, which in a few left the potential's cell as it was.", "The formation energy leaves out zero-point energy, which matters with so much hydrogen.", "A label such as Cs1 counts that element's sites, in the structure's order.", "The formation energy is relative to bcc Cs, H₂ molecules and solid I₂.", "Our list of phases has no other structure of this formula, so none was compared.", "The gap in r²SCAN+rVV10 is typically 20 to 30% too narrow, by our tests."], "structure": {"cell": {"a": 16.817, "b": 4.979, "c": 11.987, "beta": 124.36}, "sites": [["Cs", "2a", 0, 0, 0], ["Cs", "4i", 0.0729, 0, 0.4072], ["Cs", "4i", 0.3109, 0, 0.1783], ["H", "2d", 0, 0.5, 0.5], ["H", "4i", 0.1168, 0, 0.878], ["I", "4i", 0.3256, 0, 0.7306]], "relaxed_in": "r²SCAN+rVV10", "before_relaxation": {"source": "a calculated one from the Alexandria database", "space_group": "C2/m", "cell": {"a": 17.136, "b": 5.037, "c": 12.282, "beta": 124.38}, "sites": [["Cs", "2a", 0, 0, 0], ["Cs", "4i", 0.0758, 0, 0.4083], ["Cs", "4i", 0.3129, 0, 0.1786], ["H", "2d", 0, 0.5, 0.5], ["H", "4i", 0.1148, 0, 0.8751], ["I", "4i", 0.3257, 0, 0.7331]]}}, "values": {"formation_energy_eV_per_atom": -0.866, "energy_above_hull_meV_per_atom": 35, "cohesive_energy_eV_per_atom": 2.25, "band_gap_eV": 3.08, "gap_is_direct": true, "least_direct_gap_eV": 3.08, "density_g_per_cm3": 3.69, "volume_Å3_per_atom": 41.43, "magnetic_order": "none", "formation_energy_with_spin_orbit_eV_per_atom": -0.861, "band_gap_with_spin_orbit_eV": 3.08, "least_direct_gap_with_spin_orbit_eV": 3.08, "dimensions_of_bonding": 3, "is_polar": false, "nearest_neighbours_Å": {"Cs–H": 3.01, "Cs–I": 3.81}, "neighbours": {"Cs1": "2 H at 3.04 Å (180° apart) and 4 I at 3.81 Å [CsH₂I₄ octahedron, angles 82 to 98°]", "Cs2": "3 H (1 at 3.09 and 2 at 3.24 Å) and 3 I (1 at 3.81 and 2 at 3.88 Å) [CsH₃I₃ octahedron, uneven bonds, angles 80 to 101°]", "Cs3": "4 H (2 at 3.01, 1 at 3.22 and 1 at 3.34 Å) and 2 I at 3.94 Å (I–Cs–I 78°) [CsH₄I₂ octahedron, uneven bonds, angles 78 to 112°]", "H1": "6 Cs (4 at 3.24 and 2 at 3.34 Å)", "H2": "5 Cs at 3.01 to 3.22 Å", "I": "7 Cs (3 at 3.81, 2 at 3.88 and 2 at 3.94 Å)"}, "lowest_mixture_of_other_formulas": [{"formula": "CsH", "space_group": "Pm-3m", "share_of_atoms": 0.6, "formation_energy_eV_per_atom": -0.3, "structure_is_from": "the Materials Project"}, {"formula": "CsI", "space_group": "Pm-3m", "share_of_atoms": 0.4, "formation_energy_eV_per_atom": -1.802, "structure_is_from": "the Materials Project"}], "energy_above_that_mixture_meV_per_atom": 35}, "notes_on_the_results": {"notes": ["The CsH in the mixture lies 7 meV per atom below a measured form, which is in space group Fm-3m (COD 9008622).", "The relaxed crystal is itself among the listed phases, one from Alexandria.", "No moments survive from a start with parallel spins.", "The band gap is direct, at the zone-boundary point k = (0.5, 0.5, 0). Here k is in the reciprocal axes of the conventional cell."], "on_the_method": {"known_error": "On compounds with a large volume per atom in our tests, it missed measured formation enthalpies by 0.06 eV per atom and volumes by 1.7% on average. Its competing phases and elements may have used any of our builds. Put on one zero, their energies agreed within 0.13 meV per atom in nine of ten, but about one magnetic run in fifty ended in another state."}}, "run_times": {"relaxation_and_ground_state": ["The learned potential PET-MAD, first guess at the structure, which DFT may not use (10 atoms): 10 s on 4 vCPUs (AMD EPYC).", "r²SCAN+rVV10 single point, 2 runs (10 atoms, 24 k-points): 12 s and 24 s (spin-polarised) on 4 vCPUs (Intel Xeon).", "r²SCAN+rVV10 relaxation, 2 runs (10 atoms): 15 s (24 k-points, 7 steps) and 17 s (108 k-points, 2 steps) on 16 vCPUs (Intel Xeon).", "r²SCAN+rVV10 single point with band energies, 2 runs (10 atoms, 24 k-points): 12 s (bands at 38 k-points) and 13 s (bands at 75 k-points) on 16 vCPUs (Intel Xeon).", "r²SCAN+rVV10+SOC single point with band energies (10 atoms, 24 k-points, bands at 10 k-points): 9 s on 16 vCPUs (Intel Xeon).", "Together these used 21 vCPU-minutes."]}}